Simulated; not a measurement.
{"formula": "PuWC2", "space_group": "Pnma", "property": "surface energy and work function", "of": {"face": "(1 0 1)", "termination": "Pu, with C at 0.12 Å beneath it as cut"}, "method": {"name": "r²SCAN on a slab", "program": "dft", "known_error": "In our r²SCAN tests on four faces of Fe and Ni, work functions were 0.25 to 1.0 eV too low, and Fe's mean surface energy matched measurement; other magnets' are untested."}, "notes": ["The slab was started in the crystal's magnetic order, and no other was tried at the face.", "Its f electrons can settle in other orbitals than the crystal's, which isn't checked directly. In our tests that moved a metal's surface energy by about 0.1 J/m², and made an oxide's far too high.", "The surface stress is rough: in our test on one face of a metal, it went from 0.8 to 1.9 N/m with the mesh and the thickness.", "The moments are sizes, for each element's outermost atoms, however deep those lie. Each is within a sphere whose radius is about 0.4 of its atom's shortest bond, so a change in that bond at the face changes the value by that alone.", "The cut breaks 24.3 Pu–C (2.41 to 2.64 Å), 24.3 Pu–W (3.27 to 3.39 Å), 9.7 Pu–Pu (3.56 Å) and 4.9 W–C (2.11 Å) bonds per nm², for the two new faces together.", "The slab is bare and stoichiometric. A learned potential (PET-OMat) chose its cut and starting positions, from which r²SCAN relaxed it. A reconstruction may have been missed, and no other thickness was tried.", "The values leave out spin–orbit coupling.", "The remaining notes are on the crystal's structure and ground state.", "A partly filled 5f shell has several states in r²SCAN, and a calculation can end in one that is up to 0.1 eV per atom above the lowest, with another gap and another ranking of the magnetic orders. In our tests, r²SCAN's volumes for metals with moments on plutonium ran from 6% too small to 10% too large.", "The ground state's moments on plutonium are the spins alone, without the orbital moments that spin–orbit coupling brings. The real moments on plutonium, and their order, may be quite different, and in many such metals they vanish.", "DFT can miss strong correlation in the 5f bands of plutonium, so the real states at the Fermi level may be quite different.", "r²SCAN can give a metal moments that are too large, or that the real one lacks, and can choose the wrong order."], "caution": "Some of these results are doubtful; see the notes after them.", "values": {"surface_energy_J_per_m2": 2.04, "work_function_eV": 2.22, "tensile_surface_stress_averaged_over_directions_N_per_m": -2.8, "outer_atoms_move_out_from_slab_middle_A": {"Pu": -0.06}, "moment_within_spheres_of_topmost_atoms_μB": {"Pu": 4.36}, "their_moment_within_spheres_in_the_crystal_μB": {"Pu": 3.93}}, "structure": {"cell": {"a": 5.735, "b": 3.37, "c": 10.805}, "sites": [["Pu", "4c", 0.0775, 0.25, 0.1392], ["W", "4c", 0.4134, 0.25, 0.8944], ["C", "4c", 0.1661, 0.25, 0.7493], ["C", "4c", 0.2254, 0.25, 0.4833]], "relaxed_in": "r²SCAN", "starting_structure": "a calculated one from the Materials Project", "slab": {"atoms": 48, "thickness_A": 15.2, "surface_cell": {"a": 3.37, "b": 12.23, "gamma": 90.0}}}, "ground_state": {"method": "r²SCAN", "program": "dft", "energy_above_hull_meV_per_atom": 0, "magnetic_order": "antiferromagnetic"}, "notes_on_the_results": {"notes": ["Relaxing forms new C–C bonds of 1.44 Å.", "It moves C atoms by up to 1.2 Å, so the values are of a face that has rearranged, and may no longer end as it was cut.", "The remaining notes are on the crystal's structure and ground state.", "Spin–orbit coupling takes the ground state's density of states at the Fermi level from 0.20 to 0.32 per eV per atom."]}, "run_times": {"this_property": ["The learned potential PET-OMat, first guess at the structure, which DFT may not use (16 atoms): 9 s on 4 vCPUs (AMD EPYC).", "The learned potential PET-OMat, screening and relaxations of candidate slabs, 4 runs (at most 96 atoms): from 26 s (1 face) to 3.8 min (13 faces) on 16 vCPUs, summing to 7.0 min.", "r²SCAN relaxation in a fixed cell, 3 runs (spin-polarised, cell with vacuum): from 8.3 min (16 atoms, 77 k-points, 5 steps) to 56 min (32 atoms, 44 k-points, 8 steps) on 16 vCPUs, summing to 2.0 h.", "r²SCAN single point, 5 runs (spin-polarised): from 4.3 min (16 atoms, 1,020 k-points) to 13 min (32 atoms, 85 k-points, cell with vacuum) on 16 vCPUs (AMD EPYC), summing to 38 min.", "r²SCAN single point (48 atoms, 85 k-points, spin-polarised, cell with vacuum): 62 min on 32 vCPUs (Intel Xeon).", "Together these used 76 vCPU-hours.", "These runs were for 3 cuts of its faces together."]}}